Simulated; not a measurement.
{"formula": "CuV2S4", "space_group": "F-43m", "property": "band gap and magnetic moments under pressure", "method": {"name": "r²SCAN, from cells of slightly less and more volume with the shape and atoms relaxed, at 0 K", "program": "dft", "known_error": "In our tests of r²SCAN on nine mostly stiff crystals without moments, the gap's dE/d ln V was on average 1.0 eV from the measured one and its dE/dP 7 meV per GPa, though a soft crystal's error per GPa can be many times that, and those tests say nothing of a magnet's slopes."}, "notes": ["The remaining notes are on the crystal's structure and ground state.", "r²SCAN can choose the wrong magnetic order, or give one to a crystal that really has none."], "caution": "Some of these results are doubtful; see the notes after them.", "values": {"gap_slope_with_pressure_meV_per_GPa": 3.6, "gap_slope_with_log_volume_eV": -0.37, "least_direct_gap_slope_with_log_volume_eV": null, "log_moment_slope_with_log_volume": 1.0, "hydrostatic_bulk_modulus_GPa": 102}, "structure": {"cell": {"a": 9.845}, "sites": [["Cu", "4a", 0, 0, 0], ["Cu", "4c", 0.25, 0.25, 0.25], ["V", "16e", 0.618, 0.618, 0.618], ["S", "16e", 0.3785, 0.3785, 0.3785], ["S", "16e", 0.8667, 0.8667, 0.8667]], "relaxed_in": "r²SCAN", "starting_structure": "a calculated one from the Materials Project"}, "ground_state": {"method": "r²SCAN", "program": "dft", "energy_above_hull_meV_per_atom": 13, "band_gap_eV": 0.09, "magnetic_order": "ferromagnetic"}, "notes_on_the_results": {"notes": ["With 1% less and more volume (steps of 0.01 in ln V), and the shape and atoms relaxed, in the same magnetic order, the pressure changes by +1.04 and −1.00 GPa, which is a bulk modulus of 102 GPa.", "The r²SCAN gap changes by +4 meV when squeezed and by −3 meV when stretched, so dE/d ln V is −0.37 eV and dE/dP is 3.6 meV per GPa.", "The least direct gap changes by −57 meV when squeezed and by +14 meV when stretched. Those make no single slope. The squeezed side alone gives a dE/d ln V of 5.66 eV and the stretched side 1.44, and neither counts as a result.", "The integral of the spin density's size, which is 0.59 μB per atom, changes by −0.99% when squeezed and by +1.00% when stretched, so d ln m/d ln V is 1.00. The net moment doesn't change.", "A slope of under 1 eV in the volume is within the method's error, so even its sign is unsure.", "The remaining notes are on the crystal's structure and ground state.", "The V ions lie on a symmetry axis and, by a rough count from the net moment, may have their d level partly filled, and no run started from a Jahn–Teller distortion that alternates from ion to ion. So r²SCAN could have missed a gap that needs such a distortion, or an order of the orbitals or charges.", "Calculated moments can open a gap as narrow as this crystal's in one that is really a metal, as r²SCAN's do in TaSe₂, though a real gap may also be wider."]}, "run_times": {"this_property": ["r²SCAN relaxation in a fixed cell, 3 runs (14 atoms, 7×7×7 k-mesh, spin-polarised): from 20 s (1 step) to 33 s (4 steps) on 16 vCPUs, summing to 77 s.", "r²SCAN single point with band energies, 3 runs (14 atoms, 7×7×7 k-mesh, spin-polarised): from 11 s to 18 s (both of those: bands at 46 k-points) on 16 vCPUs (AMD EPYC), summing to 45 s.", "Together these used 33 vCPU-minutes."]}}